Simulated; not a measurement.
{"formula": "C34H24Cl2O6", "space_group": "P-1", "property": "band gap", "method": {"name": "HSE06, without phonons or spin–orbit coupling, but for the values that name the coupling", "program": "dft", "known_error": ""}, "notes": ["HSE06's band edges were sought on its k-mesh, at points where the ground state's bands lie at or near their edges, and where its own levels pointed to a narrower gap. So a place that symmetry doesn't fix is usually taken from those bands, and is only rough.", "Coordinates of k are in the reciprocal axes of the conventional cell."], "structure": {"cell": {"a": 5.165, "b": 9.082, "c": 13.818, "alpha": 88.14, "beta": 82.14, "gamma": 88.83}, "sites": [["C", "2i", 0.0185, 0.2038, 0.3916], ["C", "2i", 0.0406, 0.1495, 0.2922], ["C", "2i", 0.0371, 0.6934, 0.4181], ["C", "2i", 0.1475, 0.1971, 0.5519], ["C", "2i", 0.1455, 0.0044, 0.9812], ["C", "2i", 0.1429, 0.7826, 0.7673], ["C", "2i", 0.1607, 0.684, 0.5788], ["C", "2i", 0.1762, 0.1451, 0.4584], ["C", "2i", 0.1917, 0.6335, 0.4837], ["C", "2i", 0.2069, 0.972, 0.8742], ["C", "2i", 0.2297, 0.612, 0.1041], ["C", "2i", 0.2466, 0.4619, 0.0866], ["C", "2i", 0.302, 0.667, 0.7343], ["C", "2i", 0.3664, 0.6696, 0.1739], ["C", "2i", 0.3998, 0.3688, 0.1375], ["C", "2i", 0.4637, 0.5745, 0.7916], ["C", "2i", 0.4826, 0.4233, 0.774], ["H", "2i", 0.0595, 0.6561, 0.3437], ["H", "2i", 0.0964, 0.0459, 0.8304], ["H", "2i", 0.1118, 0.6841, 0.063], ["H", "2i", 0.1394, 0.416, 0.0329], ["H", "2i", 0.2152, 0.1152, 0.9914], ["H", "2i", 0.2565, 0.9288, 0.0241], ["H", "2i", 0.3157, 0.0586, 0.4353], ["H", "2i", 0.3335, 0.5472, 0.4619], ["H", "2i", 0.353, 0.7864, 0.1891], ["H", "2i", 0.4156, 0.9811, 0.8477], ["H", "2i", 0.3776, 0.3784, 0.7195], ["H", "2i", 0.4071, 0.2519, 0.1245], ["O", "2i", 0.1315, 0.8214, 0.8618], ["O", "2i", 0.2056, 0.0558, 0.2612], ["O", "2i", 0.3098, 0.6178, 0.6419], ["Cl", "2i", 0.3422, 0.1232, 0.6346]], "relaxed_in": "r²SCAN+rVV10", "starting_structure": "a measured one from the Crystallography Open Database"}, "values": {"band_gap_eV": 3.33, "gap_type": "indirect", "valence_top_at": "zone-boundary point k = (0.5, 0.5, 0.5)", "conduction_bottom_at": "zone-boundary point k = (0, 0.5, 0.5)", "least_direct_gap_eV": 3.38, "least_direct_gap_at": "near k = (0.5, 0.25, 0.5)", "band_gap_with_spin_orbit_eV": 3.33}, "ground_state": {"method": "r²SCAN+rVV10", "program": "dft", "energy_above_hull_meV_per_atom": 249, "band_gap_eV": 2.59, "magnetic_order": "none"}, "notes_on_the_results": {"notes": ["Spin–orbit coupling doesn't change the gap in r²SCAN on this structure, and so is taken not to change HSE06's.", "The remaining notes are on the crystal's structure and ground state.", "Its volume ends 6% smaller than in the measured structure from which it began. The calculation leaves out thermal and zero-point expansion."]}, "run_times": {"this_property": ["HSE06 single point with band energies (66 atoms, 20 k-points, bands at 8 k-points): 52 s on 32 vCPUs (Intel Xeon).", "r²SCAN single point, 2 runs (66 atoms): 14 s (16 k-points) and 15 s (64 k-points) on 16 vCPUs.", "r²SCAN single point with band energies, 2 runs (66 atoms, 16 k-points): 19 s (bands at 80 k-points) and 40 s (bands at 45 k-points) on 16 vCPUs.", "r²SCAN+SOC single point with band energies (66 atoms, 16 k-points, with a search for the band edges over many further k-points): 22 s on 16 vCPUs (Intel Xeon).", "Together these used 57 vCPU-minutes.", "Of these, the runs added for a study of the band edges with spin–orbit coupling (methods run: r²SCAN, r²SCAN+SOC) used 29 vCPU-minutes.", "A calculation may also rest on runs that weren't added for it."]}}